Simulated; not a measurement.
{"formula": "Ti5MoAl2", "space_group": "I4/mmm", "property": "magnetic ground state among collinear orders", "method": {"name": "r²SCAN", "program": "dft", "known_error": "On metals with no moment on V to Ni or in an f shell in our tests, it told rightly whether a magnet has a net moment or is an antiferromagnet in 4 of 7, gave moments to 7 of 18 that have no magnetic order, and made weak magnets' moments several times too large. Its competing phases and elements may have used any of our builds. Put on one zero, their energies agreed within 0.13 meV per atom in nine of ten, but about one magnetic run in fifty ended in another state."}, "notes": ["The moments are spins alone, and a site's is that within a sphere whose radius is about 0.4 of its atom's shortest bond.", "A label such as Ti1 counts that element's sites, in the structure's order.", "r²SCAN can give a metal moments that are too large, or that the real one lacks, and can choose the wrong order."], "caution": "Some of these results are doubtful; see the notes after them.", "structure": {"cell": {"a": 4.624, "c": 12.293}, "sites": [["Ti", "2a", 0, 0, 0], ["Ti", "8g", 0, 0.5, 0.1202], ["Mo", "2b", 0, 0, 0.5], ["Al", "4e", 0, 0, 0.2515]], "relaxed_in": "r²SCAN", "starting_structure": "a calculated one from the Alexandria database"}, "values": {"magnetic_order": "antiferromagnetic", "kind_of_order_is_decided_in_this_method": true, "net_moment_μB_per_formula_unit": 0.0, "site_moments_μB": {"Ti1": [1.1, -1.1]}, "list_of_orders": [{"order": "the ground state's order (spins opposed in all of the Ti1–Ti1 pairs at 4.61 Å and half at 6.99 Å)", "energy_meV_per_magnetic_atom": -34}, {"order": "parallel spins", "energy_meV_per_magnetic_atom": 0}, {"order": "spins opposed in none of the Ti1–Ti1 pairs at 4.61 Å and all at 6.99 Å", "energy_meV_per_magnetic_atom": 6.9}, {"order": "spins opposed in half of the Ti1–Ti1 pairs at 4.61 Å and half at 6.99 Å", "energy_meV_per_magnetic_atom": 8.9}]}, "ground_state": {"method": "r²SCAN", "program": "dft", "energy_above_hull_meV_per_atom": 44}, "notes_on_the_results": {"notes": ["By their coarse meshes of k-points, the list's energies can be several meV off.", "Spins are opposed in all of the Ti1–Ti1 pairs at 4.62 Å and in none at 6.54 Å. The spins form alternating (110) layers, 3.3 Å apart.", "This is the lowest state found from five collinear starts. The list's distances and energies, per magnetic atom, are from rougher runs with fewer k-points, on the structure relaxed from parallel spins. With the two compared states relaxed and with the full k-points, this state lies 43 meV per magnetic atom below parallel spins. The list leaves out the state without moments, which lies at +131. The atoms that count as magnetic here are 1/5 of the Ti."]}}